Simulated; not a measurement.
{"formula": "LaMgAuP2", "space_group": "P3m1", "property": "electronic permittivity and Born charges", "method": {"name": "HSE06 perturbation theory, with the ions held, on the structure from r²SCAN", "program": "dft", "known_error": "In our tests of HSE06 on 19 crystals without moments, the electronic permittivity was typically 2% from the measured one, and at worst 35% too low."}, "notes": ["The indices and the reflectance, at normal incidence, hold well below the gap and above the vibrations, and the polarisability is by Clausius and Mossotti's relation. A single permittivity is a mean over directions, and the single index and the reflectance follow from the mean electronic permittivity. The principal indices are listed lowest first, and the birefringence is their spread.", "Tensors have x along a and y in the plane of a and b, and a Born tensor is that of the atom at its site's listed position, with a row for each direction of the field. An element's sites are numbered in the structure's order.", "The structure's stability wasn't tested in HSE06.", "The values leave out spin–orbit coupling."], "caution": "Some of these results are doubtful; see the notes after them.", "values": {"electronic_permittivity": 12.6, "refractive_index": 3.55, "principal_refractive_indices": [3.532, 3.566, 3.566], "birefringence": 0.034, "reflectance_below_the_gap": 0.315, "electronic_polarisability_Å3_per_formula_unit": 20.7, "electronic_permittivity_tensor": [[12.7, 0, 0], [0, 12.7, 0], [0, 0, 12.5]], "born_charges_e": [{"site": "La", "mean": 3.93, "tensor": [[3.96, 0, 0], [0, 3.96, 0], [0, 0, 3.87]]}, {"site": "Mg", "mean": 2.1, "tensor": [[1.95, 0, 0], [0, 1.95, 0], [0, 0, 2.39]]}, {"site": "Au", "mean": 0.64, "tensor": [[0.63, 0, 0], [0, 0.63, 0], [0, 0, 0.65]]}, {"site": "P1", "mean": -3.09, "tensor": [[-3.15, 0, 0], [0, -3.15, 0], [0, 0, -2.96]]}, {"site": "P2", "mean": -3.57, "tensor": [[-3.39, 0, 0], [0, -3.39, 0], [0, 0, -3.94]]}]}, "structure": {"cell": {"a": 4.243, "c": 6.985}, "sites": [["La", "1a", 0, 0, 0], ["Mg", "1b", "1/3", "2/3", 0.4005], ["Au", "1c", "2/3", "1/3", 0.664], ["P", "1b", "1/3", "2/3", 0.7658], ["P", "1c", "2/3", "1/3", 0.2674]], "relaxed_in": "r²SCAN", "starting_structure": "a calculated one, made by putting other elements into a structure from the Materials Project or the Crystallography Open Database and relaxing it with the learned potential PET-OMat"}, "ground_state": {"method": "r²SCAN", "program": "dft", "energy_above_hull_meV_per_atom": 0, "magnetic_order": "none"}, "notes_on_the_results": {"notes": ["Where the gap without exact exchange is narrow or closed, as it is here, HSE06's electronic permittivity can be far off.", "The remaining notes are on the crystal's structure and ground state.", "At its size, the gap in r²SCAN is typically 20 to 40% too narrow, by our tests, and can be under half the real one."]}, "run_times": {"this_property": ["HSE06 single point (5 atoms, 100 k-points): 10 s on 16 vCPUs (AMD EPYC).", "HSE06 DFPT permittivity and Born charges with their ground state (5 atoms, 100 k-points, 600-point k-mesh for the field's response in a reduced basis, 1,568-point k-mesh for the sum of the electric susceptibility, 18-point k-mesh for the exact exchange in that response): 4.8 min on 32 vCPUs (Intel Xeon).", "Together these used 2.6 vCPU-hours."]}}